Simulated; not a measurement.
{"formula": "Li7NbO6", "space_group": "R3", "property": "point defect", "of": {"defect": "C on O's site", "site": ["O", "9b", 0.0486, 0.6771, 0.095]}, "method": {"name": "r²SCAN supercell at one k-point, searched from several starting structures in PBEsol, corrected for its size, and set against HSE06's band edges", "program": "VASP 6.6.1, with our DFT code for the band edges and the permittivity, and pydefect 0.10.1 for the correction", "known_error": "Twenty-four acceptors' levels were 0.26 eV from measured ones on average, and mostly too deep; formation energies were 0.5 eV off for Schottky and Frenkel pairs, nearly all in halides, and a like calculation of neutral oxygen vacancies was 0.8 eV off."}, "notes": ["Each charge's spin was chosen at a k-point that splits degenerate levels, and in PBEsol unless another came close there, so a higher one may be the true one. Only the nearest neighbours are listed, so longer bonds may be left out.", "The remaining notes are on the crystal's structure and ground state.", "In a wide-gap oxide of Ti, V, Nb, Ta, Mo or W, the gap in r²SCAN is typically 0 to 15% below the measured edge of absorption, by our tests."], "caution": "Some of these results are doubtful; see the notes after them.", "structure": {"cell": {"a": 5.516, "c": 14.576}, "sites": [["Li", "3a", 0, 0, 0], ["Li", "9b", 0.0065, 0.3886, 0.4619], ["Li", "9b", 0.0151, 0.7278, 0.5645], ["Nb", "3a", 0, 0, 0.3477], ["O", "9b", 0.0486, 0.6771, 0.095], ["O", "9b", 0.0549, 0.3531, 0.932]], "relaxed_in": "r²SCAN", "starting_structure": "a calculated one from the Materials Project"}, "values": {"stable_charges": null, "transition_levels": null, "formation_energy_with_fermi_level_at_valence_band_top_eV": null, "formation_energy_with_fermi_level_in_mid_gap_eV": null}, "ground_state": {"method": "r²SCAN", "program": "our DFT code", "energy_above_hull_meV_per_atom": 39, "magnetic_order": "none"}, "notes_on_the_results": {"notes": ["Charges from +4 to −2 were calculated, in a supercell of 84 atoms whose images lie 9.7 Å apart. There, at one mean-value k-point, away from Γ, VASP relaxed 24 defect structures with PBEsol, and then, with r²SCAN, the best at each charge that the defect held. A relaxation stops, often at its first step in the second functional, once it is predicted to gain under 4 meV more in the first or 8 meV in the second, and that gain is counted. One that runs out of steps may have up to 50 meV left. The size correction (after Kumagai and Oba) uses a static permittivity of 12.5 to 15.8 by axis. Of two sites it is on the one that is lowest at a charge of −2, by 0.13 eV in PBEsol. Its other charges were started only there, and on another site its levels may differ.", "The band edges are HSE06's, by our DFT code, 5.4 eV apart. Aligned by the mean electrostatic potential, HSE06's valence-band top lies 0.77 eV below r²SCAN's, and its conduction-band bottom 0.41 eV above r²SCAN's, whose gap is 4.19 eV with the supercell's settings. Unless it is said below, a deep level stays put while those edges move, so its depth changes by that edge's shift.", "The defect's levels aren't settled, since at a charge of +4, +3 and +2 the whole cell rearranged. Started from the same rearrangement, the perfect supercell falls by 0.21 eV in PBEsol, so at the search's rough settings the crystal itself isn't stable.", "The study goes on without counting those runs of the defect, so none of the numbers below is settled. That leaves no calculated state at a charge of +4 and +3, though one there may be stable. It may lie far lower, so any formation energy below may be far too high, and any charge beyond those that were calculated is a guess. As the Fermi level rises through the gap, the defect's charge goes from +2 to +1, then 0, then −1, then −2. (+2/+1) lies 2.58 eV above the valence-band top and 2.78 eV below the conduction-band bottom. (+1/0) lies 3.03 eV above the valence-band top and 2.33 eV below the conduction-band bottom. (0/−1) lies 3.17 eV above the valence-band top and 2.20 eV below the conduction-band bottom. (−1/−2) lies 3.71 eV above the valence-band top and 1.65 eV below the conduction-band bottom.", "At a charge of −2, it has 1 Nb at 1.86 Å and 5 Li at 1.94 to 2.17 Å, where O had 4 Li at 1.86 to 2.00 Å and 1 Nb at 1.98 Å. At a charge of −1, with one unpaired electron and 54% of the atoms' spin on one C, it has 1 Nb at 1.93 Å and 5 Li at 1.98 to 2.23 Å, where O had 5 Li at 1.86 to 2.37 Å and 1 Nb at 1.98 Å. At a charge of 0, with two unpaired electrons and 64% of the atoms' spin on one C, it has 4 Li at 2.01 to 2.33 Å and 1 Nb at 2.14 Å, where O had 5 Li at 1.86 to 2.37 Å and 1 Nb at 1.98 Å (of which 1 Li is now 2.46 Å away), and one Li atom has moved 1.2 Å off its site. At a charge of +1, with one unpaired electron and 50% of the atoms' spin on one C, it has 1 O at 1.45 Å, 1 Li at 2.02 Å and 1 Nb at 2.04 Å, where O had 4 Li at 1.86 to 2.00 Å and 1 Nb at 1.98 Å (of which 3 Li are now 2.23 to 3.70 Å away), and lies 1.0 Å off the site, and 2 Li atoms have moved 0.8 to 1.1 Å off their sites. At a charge of +2, it has 1 O at 1.31 Å, 1 Li at 2.09 Å and 1 Nb at 2.11 Å, where O had 4 Li at 1.86 to 2.00 Å and 1 Nb at 1.98 Å (of which 3 Li are now 2.67 to 4.09 Å away), and lies 1.4 Å off the site, and 2 Li atoms have moved 0.9 to 1.0 Å off their sites.", "Formation energy, not settled: 4.28 eV with the Fermi level in mid-gap (−0.98 eV at the valence-band top and 0.78 eV at the conduction-band bottom), under the conditions of growth that favour the defect most, with chemical potentials, counted from the elements at 0 K, of 0.00 eV for C and −4.38 eV for O, in equilibrium with elemental C, solid Li₂O from the Materials Project, solid Li₈Nb₂O₉ from the Materials Project and solid Nb₆C₅ from the Materials Project. Where the energy is below zero, the defect would form until it had moved the Fermi level. These energies put the crystal 39 meV per atom above its competing phases of other formulas, so it is taken as level with them, which narrows the chemical potentials' range or fixes them.", "At a charge of +2 the defect can capture an electron from the conduction-band bottom, which frees 2.78 eV. Its luminescence isn't settled, since its levels aren't, so these numbers are only for information. The atoms then move, by 2.7 amu^½ Å in mass-weighted distance, and give 1.45 eV to phonons, so the emission peaks at 1.34 eV. Of that relaxation, 0.47 eV is the correction for the cell's size, mostly for the ions' polarisation beyond it. The motion and its forces are only those within the cell. By the forces that set off that motion, the phonons' mean energy is 79 meV, and so the Huang–Rhys factor is 18. That makes the band 0.80 eV wide at half its height in the cold, and 0.83 eV at 300 K. The two states' parabolas cross 0.31 eV up, which is the classical barrier to capture without light. Any error in HSE06's gap passes into these energies.", "At a charge of +4, +3 and +2 at least one starting structure didn't settle, or rearranged the whole cell, and is left out.", "These further numbers aren't settled. States at a charge of +4, +3 and +2 aren't counted, since the whole cell rearranged. If they are counted, then by r²SCAN's own states, at +4, +3, +2, +1, 0, −1 and −2, (+4/+2) lies 2.56 eV below the conduction-band bottom, (+2/0) lies 2.20 eV below the conduction-band bottom and the uncounted state at a charge of +3 misses being stable by 0.89 eV. A rearranged cell's energy may include the 0.21 eV that the perfect supercell gains too. The formation energy in mid-gap is then 3.45 eV, under the conditions of growth that favour the defect most."]}, "run_times": {"this_property": ["Our DFT code, r²SCAN single point (14 atoms, 4×4×4 k-mesh): 5 s on 4 vCPUs (Intel Xeon Platinum 8124M).", "Our DFT code, HSE06 single point with band energies (14 atoms, 50 k-points, bands at 4 k-points): 50 s on 16 vCPUs (Intel Xeon).", "Our DFT code, r²SCAN single point with band energies (14 atoms, 196 k-points, bands at 4 k-points): 6 s on 4 vCPUs (AMD EPYC 9R45).", "Our DFT code, r²SCAN DFPT Γ-point phonons, permittivity and Born charges with their ground state (14 atoms, 4×4×4 k-mesh, further k-points of its own for the field's response): 20 s on 16 vCPUs (AMD EPYC).", "pydefect, finite-size charge corrections, 32 runs: 1 to 4 s each on 4 vCPUs, summing to 77 s.", "Its runs, timed or not, include those on the perfect crystal, and any on an element, but not those behind its hull of competing phases."]}}